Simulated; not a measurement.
{"formula": "YSc2Fe", "space_group": "P2_1/m", "property": "core-level shift in X-ray photoemission", "of": {"line": "Fe 2p", "reference": "LaFePO, in space group 129"}, "method": {"name": "r²SCAN without spin–orbit coupling, with a core electron lifted to the Fermi level on one atom in a supercell of 64 atoms, and the valence electrons relaxed (ΔSCF). Our own script subtracts the reference crystal's result", "program": "VASP 6.6.1", "known_error": "Our only tests on magnets were ten lines of Fe, Co, Ni, NiO, Co₃Sn₂S₂, CuBi₂O₄ and VN (to which r²SCAN gives moments), of which divalent Cu's lay 1.5 eV below the measured one, and the others from 0.7 below to 0.4 above, while in ionic oxides without moments most lines were about 1 eV too high."}, "notes": ["A positive shift is a higher binding energy than the reference's. The initial-state part is from the level's depth in the ground state, and the screening part is positive where the hole is screened less well than in the reference. Satellites, vibrations and surfaces are left out.", "The level's depth is from the crystal's own cell, and the screening part from two runs of the supercell with the same settings, with the hole and without. There the hole's atom is a species of its own, and the others may have softer PAW files.", "The reference was calculated at its structure as relaxed in r²SCAN.", "The remaining notes are on the crystal's structure and ground state.", "r²SCAN puts the magnetic metals Cr, Fe and Co too low in energy beside many of their compounds, so one that has been made can seem unstable, most of all where that element is among its competing phases.", "A non-collinear magnetic order, of which none was calculated, may be lower.", "r²SCAN can give a metal moments that are too large, or that the real one lacks, and can choose the wrong order."], "caution": "Some of these results are doubtful; see the notes after them.", "structure": {"cell": {"a": 5.895, "b": 8.528, "c": 7.368, "beta": 92.69}, "sites": [["Y", "2e", 0.1143, 0.25, 0.0297], ["Y", "2e", 0.3801, 0.25, 0.5398], ["Sc", "4f", 0.1542, 0.5635, 0.3439], ["Sc", "4f", 0.3716, 0.5596, 0.813], ["Fe", "2e", 0.5987, 0.25, 0.8896], ["Fe", "2e", 0.9307, 0.25, 0.3693]], "relaxed_in": "r²SCAN", "starting_structure": "a calculated one from the Alexandria database"}, "values": {"binding_energy_shift_eV": null, "counted_from": "the Fermi level", "reference_counted_from": "the Fermi level"}, "ground_state": {"method": "r²SCAN", "program": "our DFT code", "energy_above_hull_meV_per_atom": 142, "magnetic_order": "antiferromagnetic"}, "notes_on_the_results": {"notes": ["Without any hole, VASP's electrons ended with other moments or a much narrower gap, and so not in the crystal's own state. These numbers are that other state's, and aren't counted as this crystal's values.", "These are the figures that aren't counted. Fe1: 706.83 eV, which is 0.03 higher than in LaFePO: +0.20 from the level's depth in the ground state, and −0.17 from the screening of the hole. Fe2: 706.75 eV, which is 0.05 lower than in LaFePO: −0.03 from the level's depth in the ground state, and −0.01 from the screening of the hole. Their mean over the atoms is 706.79 eV, which is 0.01 lower than in LaFePO: +0.08 from the level's depth in the ground state, and −0.09 from the screening of the hole.", "The spins were started in the crystal's antiferromagnetic order. The reference, LaFePO, is calculated with no moments allowed, so any shift includes what the moments themselves do. The calculated moment on Fe, if it is real, would split the line into a multiplet. That is left out, since the level is averaged over both spins, so a spectrum's tallest peak may lie elsewhere. The hole changes its atom's valence moment from 2.4 to 0.5 μB at Fe1 and from 2.2 to 1.0 μB at Fe2. A real line then has satellites, and this is the energy of its best screened part.", "The remaining notes are on the crystal's structure and ground state.", "The crystal's relaxation began in space group Pnma with 16 atoms in the primitive cell, and didn't keep that symmetry.", "Against the structure on which the magnetic orders were first compared, the lowest one's relaxation strains the crystal by up to 2.8% and shifts atoms by up to 0.19 Å."]}, "run_times": {"this_property": ["VASP, r²SCAN ground state with its core levels, 2 runs: 13 min (8 atoms, 648 k-points) and 9.0 h (32 atoms, 120 k-points, spin-polarised) on 16 vCPUs (AMD EPYC).", "VASP, r²SCAN ΔSCF core-level binding energy from a ground state and a core-hole run, 3 runs (64 atoms): from 51 min (3×3×3 k-mesh) to 12 h (24 k-points, spin-polarised) on 16 vCPUs, summing to 16 h.", "Together these used 402 vCPU-hours.", "Its runs, timed or not, include those on its reference."]}}